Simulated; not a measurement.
{"formula": "CaSiO3", "space_group": "P2_1/c", "property": "spin–orbit splittings at the band edges", "method": {"name": "r²SCAN with spin–orbit coupling", "program": "dft", "known_error": "In our tests on 11 semiconductors with no atom heavier than tellurium, r²SCAN's split-off energies were typically 5% under the measured ones (in Carrier and Wei, arXiv:cond-mat/0403409), while its gaps are usually too narrow, and its spin splittings have had only one test against measurement (Sakano et al., arXiv:1205.3005)."}, "notes": ["The bands, and so the gap, were made self-consistent with spin–orbit coupling, with no atom moved.", "The crystal has an inversion, which with time reversal keeps every level twofold, so no band's spins are split.", "Coordinates of k are in the reciprocal axes of the conventional cell.", "The remaining notes are on the crystal's structure and ground state.", "The gap in r²SCAN is typically 20 to 30% too narrow, by our tests."], "values": {"r²SCAN_gap_without_the_coupling_eV": 5.61, "r²SCAN_gap_with_the_coupling_eV": 5.61, "valence_top_at": "near k = (0.5, 0.42, 0)", "conduction_bottom_at": "Γ", "valence_spin_splitting_meV": 0, "valence_spin_splitting_coefficient_α_eV_Å": 0, "conduction_spin_splitting_meV": 0, "conduction_spin_splitting_coefficient_α_eV_Å": 0}, "structure": {"cell": {"a": 7.075, "b": 7.32, "c": 15.417, "beta": 95.51}, "sites": [["Ca", "4e", 0.0289, 0.1246, 0.2527], ["Ca", "4e", 0.2601, 0.6266, 0.5998], ["Ca", "4e", 0.2632, 0.1218, 0.602], ["Si", "4e", 0.2306, 0.1584, 0.9075], ["Si", "4e", 0.2306, 0.5924, 0.9076], ["Si", "4e", 0.4434, 0.6238, 0.3015], ["O", "4e", 0.0346, 0.6392, 0.8494], ["O", "4e", 0.0358, 0.1124, 0.8479], ["O", "4e", 0.2337, 0.1223, 0.0092], ["O", "4e", 0.2369, 0.6278, 0.0099], ["O", "4e", 0.2725, 0.1242, 0.39], ["O", "4e", 0.2997, 0.6238, 0.2144], ["O", "4e", 0.3299, 0.1253, 0.201], ["O", "4e", 0.4063, 0.6967, 0.8644], ["O", "4e", 0.4076, 0.0556, 0.8642]], "relaxed_in": "r²SCAN", "starting_structure": "a measured one from the Crystallography Open Database"}, "ground_state": {"method": "r²SCAN", "program": "dft", "energy_above_hull_meV_per_atom": 0, "magnetic_order": "none"}, "notes_on_the_results": {"notes": ["Without the coupling, neither edge is a threefold level that lies clear of the other bands, so no split-off energy is given."]}, "run_times": {"this_property": ["r²SCAN+SOC single point with band energies (60 atoms, 18 k-points, with a search for the band edges over many further k-points): 87 s on 16 vCPUs (AMD EPYC)."]}}